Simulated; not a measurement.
{"formula": "GaCrTeO6", "space_group": "P4_2nm", "property": "phonon spectrum", "method": {"name": "harmonic phonons by finite displacements in r²SCAN+U", "program": "The DFT code for the forces and phonopy 4.13 for the interpolation, with our own scripts for the force constants and sums", "known_error": "In our tests of r²SCAN on magnetic insulators, mostly with a U, the highest optical frequency at Γ, without any longitudinal shift, was typically 1% from the measured one and at worst 35% (17 crystals), and the entropy, which lacks the spins' part, up to 22% too low (4)."}, "notes": ["The force constants are from frozen waves at 8 distinct wavevectors, on a superlattice that is at least 9 Å across.", "Its magnetic state has less symmetry than its space group, as has any distortion that comes with it, which can split modes, and where it makes two kinds of one named point, the softer is listed.", "The LO–TO splitting is from Born charges and ε∞ found by perturbation theory with PBEsol+U, on the crystal as relaxed in PBEsol+U, with a U of 2.8 eV on Cr, so the longitudinal modes and the highest frequency are less sure than the rest.", "On a superlattice under 10 Å across the displacements may be off by 5% or more, since it has few of the long waves on which they rest.", "The sums over the modes are given whether or not the crystal survives to each temperature, and leave out anharmonicity, thermal expansion and the spins' part.", "An instability between the calculated wavevectors could be missed, as could a weak one to a uniform strain.", "The Debye temperature is that of a Debye spectrum with the same mean frequency, and can lie far from the usual one, which rests on the sound waves.", "The dispersion's lines are in the reciprocal axes of the conventional cell, and run from Γ up to the wave that doubles the primitive cell. A point with * is interpolated, which is least sure for the lowest branches, and can make a real mode imaginary. At ζ = 0 the longitudinal modes have their shift for that direction. On a superlattice under 10 Å across, a low mode with * can be off by half or more, as one was in our test of HfVGe. The moments make some equivalent directions unlike. Each line is only one of those, and its indices don't say which.", "The values leave out spin–orbit coupling.", "The remaining notes are on the crystal's structure and ground state.", "In our tests on oxides, the gap in r²SCAN with a U missed measured ones by 0.5 eV on average, and was about as often too wide as too narrow.", "r²SCAN+U can choose the wrong magnetic order, or give one to a crystal that really has none."], "values": {"has_imaginary_modes": false, "highest_frequency_cm-1": 795, "optical_frequencies_at_gamma_cm-1": [128, 128, 132, 172, 172, 196, 220, 225, 225, 272, 272, 278, 278, 294, 294, 309, 310, 310, 329, 330, 330, 346, 354, 354, 378, 396, 415, 470, 470, 503, 523, 523, 549, 549, 557, 586, 598, 619, 619, 622, 622, 630, 650, 650, 669, 671, 689, 754, 761, 773, 792], "frequencies_at_zone_boundary_cm-1": {"Z": [76, 76, 83, 83, 155, 155, 169, 169, 188, 188, 216, 216, 258, 258, 287, 287, 293, 293, 306, 306, 315, 315, 326, 326, 357, 357, 376, 376, 408, 408, 467, 467, 528, 528, 546, 546, 572, 572, 612, 612, 616, 616, 626, 626, 649, 649, 668, 668, 700, 700, 760, 760, 788, 788], "M": [118, 118, 138, 138, 154, 154, 178, 178, 210, 210, 235, 235, 272, 272, 273, 273, 286, 286, 305, 305, 309, 309, 313, 313, 362, 362, 376, 376, 408, 408, 477, 477, 525, 525, 541, 541, 559, 559, 563, 563, 563, 563, 618, 618, 627, 627, 654, 654, 747, 747, 764, 764, 785, 785], "A": [126, 126, 130, 130, 164, 164, 196, 203, 226, 227, 245, 249, 249, 252, 264, 264, 269, 276, 285, 287, 302, 302, 305, 312, 376, 376, 378, 388, 415, 415, 473, 474, 529, 529, 543, 544, 544, 553, 561, 561, 568, 570, 617, 617, 629, 629, 653, 653, 738, 757, 764, 768, 782, 786], "X": [139, 139, 167, 167, 178, 178, 185, 185, 187, 188, 211, 211, 241, 241, 268, 268, 281, 281, 306, 306, 321, 321, 331, 331, 358, 358, 377, 377, 403, 403, 485, 485, 522, 522, 529, 529, 540, 540, 571, 571, 576, 576, 649, 649, 662, 662, 694, 694, 735, 736, 750, 750, 791, 791], "R": [146, 146, 170, 170, 178, 178, 180, 180, 198, 198, 217, 217, 240, 240, 273, 273, 285, 285, 298, 298, 307, 307, 310, 310, 365, 365, 382, 382, 407, 407, 480, 480, 526, 526, 534, 534, 543, 543, 572, 572, 575, 575, 648, 648, 663, 663, 687, 687, 736, 736, 767, 767, 777, 777]}, "dispersion_cm-1": {"(ζ, 0, 0)": {"ζ = 0": [0, 0, 0, 128, 128, 132, 172, 172, 196, 220, 225, 237, 272, 272, 278, 281, 294, 294, 309, 310, 323, 329, 330, 332, 346, 354, 378, 396, 397, 415, 470, 477, 503, 523, 524, 549, 557, 561, 586, 598, 619, 621, 622, 626, 630, 650, 669, 671, 689, 754, 761, 770, 773, 792], "ζ = 1/4*": [79, 100, 122, 139, 144, 168, 169, 183, 185, 210, 218, 223, 255, 265, 273, 278, 287, 300, 307, 314, 316, 322, 332, 338, 345, 350, 379, 389, 399, 411, 478, 482, 510, 522, 524, 544, 547, 560, 563, 584, 588, 594, 635, 647, 653, 662, 669, 693, 708, 749, 749, 767, 781, 793], "ζ = 1/2": [139, 139, 167, 167, 178, 178, 185, 185, 187, 188, 211, 211, 241, 241, 268, 268, 281, 281, 306, 306, 321, 321, 331, 331, 358, 358, 377, 377, 403, 403, 485, 485, 522, 522, 529, 529, 540, 540, 571, 571, 576, 576, 649, 649, 662, 662, 694, 694, 735, 736, 750, 750, 791, 791]}, "(ζ, ζ, 0)": {"ζ = 0": [0, 0, 0, 128, 128, 132, 172, 172, 196, 220, 225, 237, 272, 272, 278, 281, 294, 294, 309, 310, 323, 329, 330, 332, 346, 354, 378, 396, 397, 415, 470, 477, 503, 523, 524, 549, 557, 561, 586, 598, 619, 621, 622, 626, 630, 650, 669, 671, 689, 754, 761, 770, 773, 792], "ζ = 1/4*": [80, 106, 135, 161, 175, 176, 182, 186, 190, 198, 214, 235, 237, 248, 265, 289, 290, 301, 303, 306, 309, 316, 337, 338, 343, 355, 379, 384, 397, 413, 477, 482, 513, 518, 533, 542, 546, 557, 558, 573, 592, 597, 620, 628, 648, 651, 667, 697, 724, 742, 753, 765, 786, 795], "ζ = 1/2": [118, 118, 138, 138, 154, 154, 178, 178, 210, 210, 235, 235, 272, 272, 273, 273, 286, 286, 305, 305, 309, 309, 313, 313, 362, 362, 376, 376, 408, 408, 477, 477, 525, 525, 541, 541, 559, 559, 563, 563, 563, 563, 618, 618, 627, 627, 654, 654, 747, 747, 764, 764, 785, 785]}, "(0, 0, ζ)": {"ζ = 0": [0, 0, 0, 128, 128, 132, 172, 172, 196, 220, 225, 225, 272, 272, 278, 278, 294, 294, 310, 310, 315, 329, 330, 330, 346, 354, 354, 379, 396, 415, 470, 470, 523, 523, 549, 549, 557, 585, 598, 619, 619, 622, 622, 630, 650, 650, 666, 669, 689, 693, 754, 761, 781, 792], "ζ = 1/4*": [41, 41, 81, 112, 112, 143, 180, 180, 200, 201, 221, 221, 245, 282, 283, 289, 294, 294, 294, 308, 308, 328, 328, 337, 352, 355, 355, 383, 400, 413, 469, 469, 526, 526, 548, 548, 562, 581, 603, 617, 617, 623, 624, 624, 649, 649, 666, 669, 694, 697, 756, 762, 783, 791], "ζ = 1/2": [76, 76, 83, 83, 155, 155, 169, 169, 188, 188, 216, 216, 258, 258, 287, 287, 293, 293, 306, 306, 315, 315, 326, 326, 357, 357, 376, 376, 408, 408, 467, 467, 528, 528, 546, 546, 572, 572, 612, 612, 616, 616, 626, 626, 649, 649, 668, 668, 700, 700, 760, 760, 788, 788]}}, "density_of_states": {"bin_width_cm-1": 40, "percent_of_modes": [0, 1, 2, 5, 9, 7, 5, 13, 5, 6, 3, 3, 2, 10, 7, 4, 7, 2, 5, 6]}, "mean_frequency_cm-1": 423, "mean_frequency_by_element_cm-1": {"Ga": 233, "Cr": 328, "Te": 263, "O": 497}, "debye_temperature_of_the_mean_frequency_K": 811, "widest_gap_cm-1": 52, "branch_groups": [{"branches": 30, "range_cm-1": [0, 415], "kinetic_energy_percent": {"O": 46, "Ga": 19, "Te": 18, "Cr": 17}}, {"branches": 2, "range_cm-1": [467, 485], "kinetic_energy_percent": {"O": 91}}, {"branches": 22, "range_cm-1": [503, 795], "kinetic_energy_percent": {"O": 93}}], "zero_point_energy_meV_per_atom": 78.6, "vibrational_free_energy_meV_per_atom": {"50 K": 79, "100 K": 78, "200 K": 72, "298 K": 60, "600 K": -11, "1000 K": -159}, "vibrational_entropy_J_per_K_mol_atoms": {"50 K": 0.4, "100 K": 2.5, "200 K": 8.8, "298 K": 14.9, "600 K": 29.2, "1000 K": 41.2}, "isochoric_heat_capacity_J_per_K_mol_atoms": {"50 K": 1.3, "100 K": 5.5, "200 K": 13.0, "298 K": 17.6, "600 K": 22.6, "1000 K": 24.0}, "isochoric_specific_heat_at_298_K_J_per_g_K": 0.458, "mean_on_site_force_constant_N_per_m": {"Ga": 266, "Cr": 380, "Te": 714, "O": 265}, "rms_displacement_along_one_axis_at_298_K_Å": {"Ga": 0.058, "Cr": 0.052, "Te": 0.046, "O": 0.068}, "rms_displacement_along_one_axis_at_0_K_Å": {"Ga": 0.035, "Cr": 0.034, "Te": 0.026, "O": 0.051}, "rms_displacement_by_axis_at_298_K_Å": {"Ga": {"c": 0.051, "perpendicular to c": 0.061}, "Cr": {"c": 0.047, "perpendicular to c": 0.054}, "Te": {"c": 0.042, "perpendicular to c": 0.048}, "O": {"c": 0.059, "perpendicular to c": 0.072}}}, "structure": {"cell": {"a": 4.556, "c": 9.022}, "sites": [["Ga", "2a", 0, 0, 0], ["Cr", "2a", 0, 0, 0.331], ["Te", "2a", 0, 0, 0.6658], ["O", "4c", 0.1925, 0.1925, 0.829], ["O", "4c", 0.1932, 0.1932, 0.5026], ["O", "4c", 0.1992, 0.1992, 0.1644]], "relaxed_in": "r²SCAN+U (U = 1 eV on Cr)", "starting_structure": "a calculated one from the Alexandria database"}, "ground_state": {"method": "r²SCAN+U", "program": "dft", "energy_above_hull_meV_per_atom": 0, "magnetic_order": "antiferromagnetic"}, "notes_on_the_results": {"notes": ["The optical frequencies at Γ are without the shift of the longitudinal modes, which takes none above the highest.", "The zone's boundary is listed only where a wave doubles the cell. The softest mode there has 41% of its kinetic energy on Te, 23% on O, 23% on Ga and 13% on Cr, and moves the atoms mostly perpendicular to c.", "The forces are those of its calculated antiferromagnetic order at 0 K."]}, "run_times": {"this_property": ["r²SCAN+U single point, 244 runs (spin-polarised): from 24 s (36 atoms, 64 k-points) to 2.2 min (72 atoms, 32 k-points) on 16 vCPUs (AMD EPYC), summing to 3.8 h.", "PBEsol+U single point (36 atoms, 24 k-points, spin-polarised): 30 s on 4 vCPUs (AMD EPYC).", "PBEsol+U single point (36 atoms, 96 k-points, spin-polarised): 26 s on 16 vCPUs (AMD EPYC).", "PBEsol+U relaxation (36 atoms, 24 k-points, spin-polarised, 6 steps): 24 s on 16 vCPUs (AMD EPYC).", "PBEsol+U single point with band energies, 2 runs (36 atoms, 96 k-points, spin-polarised): 40 s (bands at 20 k-points) and 64 s (bands at 67 k-points) on 16 vCPUs (AMD EPYC).", "PBEsol+U DFPT permittivity and Born charges with their ground state (36 atoms, 54 k-points, further k-points of its own for the field's response, spin-polarised): 2.2 min on 16 vCPUs (AMD EPYC).", "phonopy, phonon spectrum and thermal properties from given force constants (18 atoms): 4 s on 4 vCPUs (AMD EPYC).", "phonopy, phonon density of states from given force constants (18 atoms): 3 s on 4 vCPUs (AMD EPYC).", "phonopy, phonon dispersion from given force constants (18 atoms): 1 s on 4 vCPUs (AMD EPYC).", "Together these used 63 vCPU-hours."]}}